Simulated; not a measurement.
{"formula": "K3Li2RhF9", "space_group": "P-3m1", "property": "band gap", "method": {"name": "HSE06, without phonons or spin–orbit coupling", "program": "dft", "known_error": "In our one test on a magnet of a 4d or 5d metal HSE06's gap was about 2 eV wider than the measured one, and in 44 magnetic insulators of 3d metals it missed by 0.7 eV on average."}, "notes": ["An atomic sphere holds only a third to three quarters of a 4d or 5d ion's spin.", "The remaining notes are on the crystal's structure and ground state.", "r²SCAN can choose the wrong magnetic order, or give one to a crystal that really has none."], "caution": "The crystal's structure or ground state is in some doubt; see the notes after the results.", "structure": {"cell": {"a": 5.696, "c": 7.161}, "sites": [["K", "1a", 0, 0, 0], ["K", "2d", "1/3", "2/3", 0.2975], ["Li", "2d", "1/3", "2/3", 0.8875], ["Rh", "1b", 0, 0, 0.5], ["F", "3e", 0.5, 0, 0], ["F", "6i", 0.1594, 0.8406, 0.6533]], "relaxed_in": "r²SCAN", "starting_structure": "a calculated one from the Alexandria database"}, "values": {"band_gap_eV": 2.22, "gap_type": "direct", "valence_top_at": "Γ", "conduction_bottom_at": "Γ", "least_direct_gap_eV": 2.22, "sizes_of_the_largest_moments_within_atomic_spheres_μB": {"Rh": 0.62}}, "ground_state": {"method": "r²SCAN", "program": "dft", "energy_above_hull_meV_per_atom": 21, "band_gap_eV": 0.39, "magnetic_order": "ferromagnetic", "kind_of_order_is_decided_in_this_method": false}, "notes_on_the_results": {"notes": ["Both edges belong to the minority spin.", "The valence bands are as high at A, to within 0.01 eV.", "The remaining notes are on the crystal's structure and ground state.", "The magnetic order is undecided, since the lowest states are too close to rank with confidence.", "A distortion to a lower symmetry strains the crystal by up to 0.4% and shifts atoms by up to 0.01 Å, which is averaged out in the structure that is given.", "The ground state leaves out spin–orbit coupling, which is strong on Rh, and can change or remove the moments, and with them the order and any gap."]}, "run_times": {"this_property": ["HSE06 single point with band energies (15 atoms, 36 k-points, bands at 5 k-points, spin-polarised): 67 s on 16 vCPUs (Intel Xeon)."]}}